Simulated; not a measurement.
{"formula": "Mn3Sb4(N2H4)2(OH)2S8", "space_group": "P-1", "property": "altermagnetism and spin splitting", "method": {"name": "r²SCAN+rVV10", "program": "dft", "known_error": "Its classing of a given order agreed with a second analysis for all 137 antiferromagnets in our tests, so it is as sure as the calculated order and structure."}, "notes": ["In the calculated order, spins are parallel out to 3.22 Å, and opposed in all of the Mn1–Mn2 pairs at 3.43 Å and in all at 3.63 Å. An element's sites are numbered as they come in the structure. The real crystal's pattern can be another.", "The values leave out spin–orbit coupling.", "The remaining notes are on the crystal's structure and ground state.", "Without a U, the gap in r²SCAN+rVV10 of a compound with moments on an open d shell can be several times too narrow.", "r²SCAN+rVV10 can choose the wrong magnetic order, or give one to a crystal that really has none."], "values": {"is_altermagnet": false, "largest_spin_moment_within_a_sphere_μB": 4.13}, "structure": {"cell": {"a": 6.058, "b": 6.287, "c": 12.287, "alpha": 80.98, "beta": 90.21, "gamma": 82.8}, "sites": [["Mn", "1a", 0, 0, 0], ["Mn", "2i", 0.0584, 0.4711, 0.1297], ["Sb", "2i", 0.1604, 0.2267, 0.4603], ["Sb", "2i", 0.3616, 0.7349, 0.3012], ["O", "2i", 0.1343, 0.2992, 0.9957], ["N", "2i", 0.1995, 0.9309, 0.8525], ["N", "2i", 0.2423, 0.7044, 0.8408], ["H", "2i", 0.1139, 0.0085, 0.7827], ["H", "2i", 0.3142, 0.6947, 0.7661], ["H", "2i", 0.2916, 0.2787, 0.9777], ["H", "2i", 0.3476, 0.9939, 0.8523], ["H", "2i", 0.3606, 0.6325, 0.899], ["S", "2i", 0.0094, 0.3798, 0.6865], ["S", "2i", 0.2325, 0.8236, 0.5526], ["S", "2i", 0.2702, 0.1354, 0.2717], ["S", "2i", 0.3565, 0.7327, 0.1016]], "relaxed_in": "r²SCAN+rVV10", "starting_structure": "a calculated one from the Materials Cloud three-dimensional crystals database, as copied in the data set Massive Atomic Diversity"}, "ground_state": {"method": "r²SCAN+rVV10", "program": "dft", "energy_above_hull_meV_per_atom": 72, "magnetic_order": "antiferromagnetic"}, "notes_on_the_results": {"notes": ["It isn't an altermagnet, since a translation takes one spin's atoms to the other's, which makes the two spins' bands the same at every k-point. None of the orders that were searched is one."]}}